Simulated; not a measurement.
{"formula": "Y12Ni6Sb", "space_group": "Im-3", "property": "plasma frequency and Fermi velocity", "method": {"name": "r²SCAN", "program": "The DFT code and BoltzTraP2 26.3.1", "known_error": "In our tests on 28 metals, its plasma frequencies missed the measured ones by 13% in the median and were mostly too high, most of all in the magnets Fe and FeSn, at 1.7 and 2.6 times the measured."}, "notes": ["BoltzTraP2 interpolated the bands from 518 irreducible k-points. The sums over the Fermi surface are at 300 K, without spin–orbit coupling. The plasma frequency is Drude's, unscreened. All electrons are taken to have one mean free path λ, which isn't calculated. Correlations that make electrons heavier are left out.", "These are the figures of the magnetic order that is given, and can change much with that order."], "caution": "The crystal's structure or ground state is in some doubt; see the notes after the results.", "values": {"plasma_frequency_eV": 1.62, "rms_fermi_velocity_1e5_m_per_s": 1.69, "resistivity_times_mean_free_path_1e-16_ohm_m2": 36.2, "spin_polarisation_of_current_percent": 18}, "structure": {"cell": {"a": 9.74}, "sites": [["Y", "24g", 0, 0.1891, 0.3064], ["Ni", "12e", 0.1214, 0, 0.5], ["Sb", "2a", 0, 0, 0]], "relaxed_in": "r²SCAN", "starting_structure": "a calculated one from the Alexandria database"}, "ground_state": {"method": "r²SCAN", "program": "dft", "energy_above_hull_meV_per_atom": 0, "magnetic_order": "ferromagnetic", "kind_of_order_is_decided_in_this_method": false}, "notes_on_the_results": {"notes": ["The mean plasma frequency is 1.25 eV for the majority spin and 1.04 eV for the minority spin, which add in squares. In these sums the two spins have 0.35 and 0.51 states per eV and atom, with root-mean-square velocities of 2.04 and 1.41 × 10⁵ m/s. With one relaxation time, the current's spin polarisation is 18%, in favour of the majority spin.", "The remaining notes are on the crystal's structure and ground state.", "The magnetic order is undecided, since a rougher run with opposed spins, which are slight within the atomic spheres, ended near or below parallel spins and wasn't followed up. DFT often gives a metal weak moments that the real one lacks, so this one's may not be real."]}, "run_times": {"this_property": ["r²SCAN single point with band energies, 10 runs (19 atoms, 6×6×6 k-mesh, spin-polarised): from 26 s (bands at 18 k-points) to 5.7 min (bands at 320 k-points) on 16 vCPUs (AMD EPYC), summing to 17 min.", "BoltzTraP2, band interpolation and Boltzmann transport, 5 runs (19 atoms, 21 bands): from 4 s (76 irreducible k-points) to 11 s (518 irreducible k-points) on 4 vCPUs (AMD EPYC), summing to 31 s.", "Together these used 4.7 vCPU-hours."]}}